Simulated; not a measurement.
{"material": "amorphous Ti₅₁W₂₂Si₁₅Nb₁₂ oxide", "nominal_atomic_percent": {"Nb": 3.66, "O": 69.51, "Si": 4.57, "Ti": 15.55, "W": 6.71}, "how_its_cells_were_made": "The learned potential PET-MAD-S 1.6 cooled 6 melts of about 100 atoms (starting temperature 3100 to 3500 K) at 68 to 76 K/ps, with its pressure corrected to DFT's, to 45% of their starting temperature, and then to 300 K in a few ps. VASP, in r²SCAN+rVV10 without spin, then relaxed each glass's atoms and volume at 0 K. Springs kept the hot anions from pairing. So fast a quench leaves more disorder than a real glass has, and the composition may really crystallise or unmix.", "cell": "Number 6 of 6. One cell's values scatter about the glass's.", "atoms_in_the_cell": {"Nb": 4, "O": 70, "Si": 5, "Ti": 16, "W": 6}, "structure": {"method": "A learned potential's quench, last relaxed in r²SCAN+rVV10 by our DFT code.", "cubic_cell_side_angstrom": 11.035, "positions_angstrom": {"Nb": [[2.95, 4.06, 3.9], [7.18, 1.7, 2.02], [10.03, 7.72, 2.44], [0.72, 10.87, 9.12]], "O": [[8.84, 7.93, 4.01], [0.24, 8.84, 3.14], [4.33, 4.93, 2.89], [1.23, 10.76, 5.3], [6.48, 3.17, 2.92], [8.39, 3.31, 0.72], [2.36, 8.63, 5.01], [5.9, 7.1, 10.75], [4.71, 10.82, 9.88], [3.93, 3.16, 5.2], [3.58, 8.49, 10.31], [7.23, 9.63, 10.38], [8.33, 0.57, 0.71], [9.78, 10.29, 9.47], [8.48, 1.53, 6.71], [3.15, 7.41, 7.4], [9.54, 7.28, 8.71], [7.09, 0.65, 8.76], [5.88, 1.83, 0.36], [1.72, 9.86, 7.92], [0.94, 5.66, 7.0], [2.77, 6.36, 0.4], [7.98, 8.3, 6.7], [1.13, 9.77, 10.58], [0.12, 3.28, 9.27], [7.01, 5.44, 1.51], [1.14, 0.28, 2.61], [10.79, 4.98, 0.08], [0.2, 1.37, 0.1], [2.52, 2.67, 2.79], [10.78, 1.72, 4.89], [1.63, 5.17, 2.63], [10.06, 5.99, 3.01], [6.34, 4.28, 10.22], [6.11, 0.42, 2.68], [5.03, 4.23, 7.5], [2.46, 8.9, 1.86], [9.2, 7.9, 0.71], [5.48, 7.24, 6.11], [4.58, 7.9, 3.63], [10.49, 3.57, 6.78], [5.66, 8.75, 8.62], [3.09, 1.14, 0.71], [9.11, 4.01, 4.33], [10.88, 0.7, 7.4], [0.98, 7.28, 9.51], [7.15, 6.29, 8.03], [0.49, 7.12, 0.96], [3.67, 10.47, 3.63], [3.2, 5.91, 5.03], [2.08, 3.3, 7.34], [1.24, 4.04, 4.9], [4.37, 9.44, 6.19], [6.69, 9.43, 4.15], [8.7, 1.52, 3.11], [9.65, 10.39, 5.34], [8.03, 3.72, 8.05], [5.81, 1.8, 6.8], [6.95, 10.46, 6.43], [5.33, 9.33, 1.24], [9.24, 6.12, 6.27], [2.69, 5.07, 9.06], [8.54, 5.62, 10.42], [9.18, 1.84, 9.66], [3.31, 0.9, 6.85], [4.0, 2.55, 9.22], [10.93, 2.92, 1.96], [1.91, 1.25, 9.28], [1.98, 3.66, 0.16], [7.04, 5.77, 4.32]], "Si": [[8.53, 6.94, 7.48], [7.54, 4.65, 0.21], [0.92, 4.06, 6.46], [10.84, 0.38, 5.79], [7.07, 0.88, 7.11]], "Ti": [[2.72, 10.36, 6.42], [6.13, 4.95, 2.99], [2.01, 8.29, 0.28], [1.92, 3.12, 9.25], [10.01, 2.67, 3.59], [1.9, 9.81, 3.41], [5.23, 9.77, 3.04], [10.22, 2.87, 10.98], [9.43, 2.6, 7.87], [4.23, 2.66, 6.93], [6.52, 4.64, 8.43], [8.83, 5.79, 4.52], [1.42, 1.68, 1.61], [8.22, 9.32, 5.11], [9.93, 6.75, 10.47], [5.97, 8.83, 6.92]], "W": [[1.46, 5.3, 0.9], [3.87, 7.53, 5.22], [1.96, 6.45, 8.26], [8.27, 0.01, 10.05], [4.38, 1.35, 10.54], [5.39, 8.7, 10.52]]}}, "density": {"method": "The volume that VASP's r²SCAN+rVV10 gave after the learned potential's quench.", "known_error": "It was 4% from the measured density (root mean square) in 45 oxide glasses and dense films.", "g_per_cm3": 4.33}, "thermal_conductivity": {"method": "Calculated by the harmonic theory of Allen and Feldman, in r²SCAN+rVV10 without spin, by our plane-wave PAW DFT code. That relaxed the cell's atoms again at its volume, to 0.003 eV/Å, and found its force constants by perturbation theory, at 500 eV and Γ. They were interpolated to 4×4×4 wavevectors, with the long-ranged forces of the Born charges. A mode's diffusivity sums its couplings to the others by the heat flux, and we gave that sum's delta function a Gaussian's standard deviation of 1.1 meV, which is four spacings of the lower half of the modes. The modes have Bose–Einstein statistics, and the structure is frozen at every temperature. Anharmonicity, the long free paths of sound waves, any electrons' heat and a film's interfaces are left out.", "known_error": "It usually reads low, and it failed its check on films. For about 55 bulk oxide glasses at room temperature, it gave a median 0.8 of the measured value, and 0.65 to 1.1 for eight in ten. About a quarter of those were measured as diffusivities, which we multiplied by our own heat capacities. For 19 oxide and nitride films the median was 0.8 too, but that range was 0.5 to 1.6, and it predicted the changes between one laboratory's films no better than assuming none. In–Zn and In–Ga–Zn oxides read 0.45 to 0.75, and no oxide of Hf or Zr could be checked. Other temperatures are nearly unchecked, and the cold values can be much lower still, as Si₃N₄'s was at 100 K.", "at_300_k_w_per_m_k": 0.805, "along_x_y_and_z_at_300_k_w_per_m_k": [0.85, 0.763, 0.801], "by_temperature_w_per_m_k": {"100 K": 0.395, "150 K": 0.552, "200 K": 0.662, "250 K": 0.744, "300 K": 0.805, "400 K": 0.887, "500 K": 0.937, "600 K": 0.968}}, "dielectric_response": {"method": "Perturbation theory in r²SCAN+rVV10 by our DFT code, on a shifted 2×2×2 mesh, with the ions' part from the harmonic modes at Γ. One soft mode can dominate that part in a cell.", "known_error": "These weren't themselves checked against measurements. In 356 oxide cells both constants were a median 2% above those of a method in VASP, whose static constant erred by about 25% against measured oxides. That one was 1.6 to 1.8 times too high for five of nine films with much La or Zr, and only 0.4 to 0.6 of the four highest measured constants, those of Nb₂O₅, SrTa₂O₆, LaLuO₃ and a bismuth borate.", "electronic_dielectric_constant": 4.28, "static_dielectric_constant": 16.2, "mean_born_charges_e": {"Nb": 6.43, "O": -2.31, "Si": 4.23, "Ti": 5.12, "W": 5.44}}, "run_times": ["r²SCAN+rVV10 relaxation, perturbation theory with a field and Allen–Feldman sums in our DFT code (101 atoms): 624 s on 16 vCPUs (AMD EPYC)."]}